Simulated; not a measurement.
{"formula": "Co3In4", "space_group": "R-3m", "property": "orbital make-up of the electronic states", "method": {"name": "r²SCAN, with Löwdin's projections of the states", "program": "our DFT code", "known_error": "In our tests on 61 crystals, our DFT code and VASP agreed within 0.05 eV on a centre and 1 point on a share nine times in ten, but another choice of orbitals often changes a share by 10 to 60% of itself, and typically moves a centre by 0.1 eV, or by 0.3 for an early metal's d and 0.7 for a metal's p."}, "notes": ["Our DFT code projects the states on free atoms' orbitals, made orthogonal by Löwdin's method, and our own script averages over energy, so counts and shares are approximate.", "A shell's centre is the mean energy of the middle 80% of its filled states, over all its element's atoms, and its marks are the means around their 10% and 90% points. Its count includes its share of the bonds, so a formally empty shell has one too.", "Energies are from the Fermi level, and states are counted down to −12 eV, or −17 for In 5s and In 5p. A shell may have gaps between its marks, so its centre is a mean and needn't be a level. Weight in a distant band can pull a mark far out, and the centre too.", "Densities of states are of both spins, and are converged to about 5%, except beside narrow peaks and in dips. Those at the Fermi level are averaged over about 0.1 eV, so beside a steep edge they take in its tail.", "The rest of the states lies in shells that aren't named, such as most elements' outer s, or in no orbital, as between the atoms. Most metals' empty p shells aren't projected on, so their neighbours' counts and shares take in part of that weight.", "These states are calculated without spin–orbit coupling, which would split In 5p.", "The remaining notes are on the crystal's structure and ground state.", "r²SCAN puts the magnetic metals Cr, Fe and Co too low in energy beside many of their compounds, so one that has been made can seem unstable, most of all where that element is among its competing phases.", "r²SCAN can give a metal moments that are too large, or that the real one lacks, and can choose the wrong order."], "caution": "The crystal's structure or ground state is in some doubt; see the notes after the results.", "structure": {"cell": {"a": 4.408, "c": 21.361}, "sites": [["Co", "3a", 0, 0, 0], ["Co", "6c", 0, 0, 0.2528], ["In", "6c", 0, 0, 0.1274], ["In", "6c", 0, 0, 0.3774]], "relaxed_in": "r²SCAN", "starting_structure": "a guess, made by putting other elements into a known structure and scaling its cell"}, "values": {"filled_shells": {"Co 3d": {"electrons_per_atom": 7.9, "centre_eV": -1.86, "lower_mark_eV": -3.4, "upper_mark_eV": -0.6}, "In 5s": {"electrons_per_atom": 1.1, "centre_eV": -6.33, "lower_mark_eV": -9.4, "upper_mark_eV": -2.8}, "In 5p": {"electrons_per_atom": 2.3, "centre_eV": -3.75, "lower_mark_eV": -8.0, "upper_mark_eV": -1.0}}, "states_at_the_fermi_level_per_eV_per_atom": 0.59, "mean_states_per_eV_per_atom_in_ranges_from_the_fermi_level": {"−1.5 to 0 eV": 1.11, "−0.3 to 0 eV": 0.49, "0 to 0.3 eV": 0.68, "0 to 1.5 eV": 0.53}, "shares_at_the_fermi_level_percent": {"Co 3d": 75, "In 5p": 16, "In 5s": 3, "the rest": 7}, "states_at_the_fermi_level_per_eV_per_atom_of_its_element": {"Co 3d": 1.03, "In 5s": 0.033, "In 5p": 0.16}}, "ground_state": {"method": "r²SCAN", "program": "our DFT code", "energy_above_hull_meV_per_atom": 146, "magnetic_order": "antiferromagnetic"}, "notes_on_the_results": {"notes": ["Within 1.5 eV of the Fermi level the density of states, per eV and atom and averaged over about 0.1 eV, is highest (1.74) at −1.20 eV. Within 1.5 eV of the Fermi level it is lowest (0.31) at the upper end of that range.", "The remaining notes are on the crystal's structure and ground state.", "In its magnetic order, a distortion strains the crystal by up to 0.6% and shifts atoms by up to 0.02 Å, which is averaged out in the structure that is given."]}, "run_times": {"this_property": ["Our DFT code, r²SCAN single point with density of states (14 atoms, 200 k-points, 1,215-point k-mesh for the density of states, spin-polarised): 93 s on 16 vCPUs (AMD EPYC)."]}}